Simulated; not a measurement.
{"formula": "Ca3Zn2In9", "space_group": "Immm", "property": "orbital make-up of the electronic states", "method": {"name": "r²SCAN, with Löwdin's projections of the states", "program": "our DFT code", "known_error": "In our tests on 61 crystals, our DFT code and VASP agreed within 0.05 eV on a centre and 1 point on a share nine times in ten, but another choice of orbitals often changes a share by 10 to 60% of itself, and typically moves a centre by 0.1 eV, or by 0.3 for an early metal's d and 0.7 for a metal's p."}, "notes": ["Our DFT code projects the states on free atoms' orbitals, made orthogonal by Löwdin's method, and our own script averages over energy, so counts and shares are approximate.", "A shell's centre is the mean energy of the middle 80% of its filled states, over all its element's atoms, and its marks are the means around their 10% and 90% points. Its count includes its share of the bonds, so a formally empty shell has one too.", "In our tests against measurement (in arXiv:1505.05245 and arXiv:2007.11150), r²SCAN put the d states of Zn and Cd 1.6 to 3.2 eV too high.", "Energies are from the Fermi level, and states are counted down to −17 eV. A shell may have gaps between its marks, so its centre is a mean and needn't be a level. Weight in a distant band can pull a mark far out, and the centre too.", "Densities of states are of both spins, and are converged to about 5%, except beside narrow peaks and in dips. Those at the Fermi level are averaged over about 0.1 eV, so beside a steep edge they take in its tail.", "The rest of the states lies in shells that aren't named, such as most elements' outer s, or in no orbital, as between the atoms. Most metals' empty p shells aren't projected on, so their neighbours' counts and shares take in part of that weight.", "The empty d shell of Ca is projected on for the shares, and not for the counts.", "The d shell of Ca is wide enough to take in part of the neighbours' states, so its weight at the Fermi level can be too high.", "These states are calculated without spin–orbit coupling, which would split In 5p."], "values": {"filled_shells": {"Zn 3d": {"electrons_per_atom": 10.0, "centre_eV": -7.72, "lower_mark_eV": -7.8, "upper_mark_eV": -7.6}, "In 5s": {"electrons_per_atom": 1.2, "centre_eV": -5.83, "lower_mark_eV": -8.8, "upper_mark_eV": -1.8}, "In 5p": {"electrons_per_atom": 2.5, "centre_eV": -3.1, "lower_mark_eV": -7.3, "upper_mark_eV": -0.8}}, "states_at_the_fermi_level_per_eV_per_atom": 0.35, "mean_states_per_eV_per_atom_in_ranges_from_the_fermi_level": {"−1.5 to 0 eV": 0.36, "−0.3 to 0 eV": 0.33, "0 to 0.3 eV": 0.35, "0 to 1.5 eV": 0.41}, "shares_at_the_fermi_level_percent": {"In 5p": 49, "Ca 3d": 20, "In 5s": 16, "the rest": 14}, "states_at_the_fermi_level_per_eV_per_atom_of_its_element": {"Ca 3d": 0.33, "Zn 3d": 0.009, "In 5s": 0.088, "In 5p": 0.27}}, "structure": {"cell": {"a": 4.696, "b": 10.998, "c": 13.518}, "sites": [["Ca", "2a", 0, 0, 0], ["Ca", "4i", 0, 0, 0.3063], ["Zn", "4h", 0, 0.1775, 0.5], ["In", "2d", 0.5, 0, 0.5], ["In", "8l", 0, 0.2867, 0.1458], ["In", "8l", 0, 0.3692, 0.3575]], "relaxed_in": "r²SCAN", "starting_structure": "a calculated one from the Alexandria database"}, "ground_state": {"method": "r²SCAN", "program": "our DFT code", "energy_above_hull_meV_per_atom": 55, "magnetic_order": "none"}, "notes_on_the_results": {"notes": ["Within 1.5 eV of the Fermi level the density of states, per eV and atom and averaged over about 0.1 eV, is highest (0.56) at +1.45 eV. Within 1.5 eV of the Fermi level it is lowest (0.30) at −0.40 eV."]}, "run_times": {"this_property": ["Our DFT code, r²SCAN single point with density of states, 2 runs (14 atoms, 8×8×8 k-mesh, 15×15×15 k-mesh for the density of states): 2.4 to 3.8 min each on 16 vCPUs (Intel Xeon).", "Of these, the runs added for the analysis of the shells (methods run: r²SCAN) used 39 vCPU-minutes.", "Of these, the runs added for the analysis of the Fermi level (methods run: r²SCAN) used 60 vCPU-minutes.", "A calculation may also rest on runs that weren't added for it."]}}